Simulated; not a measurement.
{"material": "amorphous SiO₂/largely crystalline HfO₂ with an oxide layer of 50% Dy and 50% Pr", "family": "dipole layers between amorphous silica and largely crystalline hafnia", "design": {"dopant": "Pr", "codopant": "Dy", "share": 50}, "added_cations_1e14_per_cm2": {"Dy": 3.63, "Pr": 3.63}, "method": "Learned potentials made this structure. NEP89 quenched the two films, and PET-MAD relaxed them, and then, with every mass set to 25 u, melted the middle of the stack at 5000 K, held it at 3200 K for 4.5 ps, cooled it to 1400 K in 9 ps and then to 100 K, and relaxed it. r²SCAN in our DFT code at 500 eV (PAW, Γ point, dipole correction) then relaxed it for up to 12 steps, towards 0.12 eV/Å. Atoms tagged 0 stayed where the potentials put them, and those tagged 2 moved as one body. The undoped stacks' and crystalline oxides' values were calculated beforehand in our DFT code, with the same PAW files. A threshold shift is the vacuum step of a blank, which is the same stack with a layer of HfO₂, less this stack's. The learned potential is poor for open 4f shells, so it melted Y in place of Dy, and only the DFT relaxation tells the two apart. There Dy is trivalent, with its 4f electrons held in the core, so their levels are left out of the gap. The learned potential is poor for open 4f shells, so it melted La in place of Pr, and only the DFT relaxation tells the two apart. There Pr is trivalent, with its 4f electrons held in the core, so their levels are left out of the gap.", "check_against_measurements": "This method missed its check: for six elements, differences between mean shifts were 0.32 V off, where 0.25 was allowed and predicting no change gives 0.44. That supports a large change's direction, and not its size. The other quantities are unchecked. Measured with Dy alone, in other stacks: about −0.25 V from a 1 nm cap, of which an unknown share reached the interface (Van Elshocht et al., Journal of Vacuum Science and Technology B 27, 209, 2009). No measured shift was compared for Pr.", "limits": "There is no silicon channel, gate metal or fixed charge, and the layer was put at the interface by hand. The potentials have no explicit long-range electrostatics. PET-MAD's energies favour large dipoles more than r²SCAN's do, so it probably exaggerates differences between layers. The slab's free faces can set its gap. The melt's height is fixed by an assumed volume for each oxide, which the added thickness mostly repeats.", "note": "This is one small glass. Its step scatters from glass to glass by 0.6 to 1.2 V, depending on the layer, so only the mean of many is a prediction. A state's shares are as our DFT code divides it among the atoms, and another division would give other shares.", "caution": "Some of these results are doubtful; see the notes after them.", "zero_of_the_shifts": "The blank only adds HfO₂ to HfO₂, which should shift nothing, yet its vacuum step lies 0.26 ± 0.05 V from that of the stack with no layer, for an unknown cause. So the zero of these shifts is unsure by about that much, and those from the blank were mostly more negative than the measured ones.", "threshold_shift_of_all_cells_V": {"mean": -0.549, "standard_error": 0.068, "cells": 128, "mean_from_the_stack_with_no_layer": -0.284}, "r2SCAN": {"vacuum_step_hafnia_less_silica_eV": -0.913, "slab_gap_eV": 3.893, "highest_filled_state_shares": {"O": 0.93, "Si": 0.0, "Hf": 0.03, "Dy": 0.02, "Pr": 0.02}, "lowest_empty_state_shares": {"O": 0.39, "Si": 0.0, "Hf": 0.61, "Dy": 0.0, "Pr": 0.0}, "threshold_shift_V": -0.782, "largest_force_left_eV_per_angstrom": 0.099, "dopants": {"Dy": {"effective_coordination_number": 5.33, "oxygen_bond_angstrom": 2.304, "share_of_its_oxygens_on_Si": 0.3, "share_of_its_oxygens_on_Hf": 0.6}, "Pr": {"effective_coordination_number": 6.06, "oxygen_bond_angstrom": 2.43, "share_of_its_oxygens_on_Si": 0.37, "share_of_its_oxygens_on_Hf": 0.47}}, "Si_O_Si_bridges": 44, "oxygens_on_one_Si": 8, "O_O_bonds": 0}, "structure_from_the_learned_potentials": {"cell_angstrom": [10.5, 10.5, 29.0], "elements": "O O O O O Si Si O O O O O O O Si O O Si O O O Si Si Si Si O O Si O O O Si O Si O O O O O O O Si O O O Si O Si O O Si Si O O Si O Si O O Si Si O O O Si O Si O O Si O Si O O O O Hf Hf O Hf Hf O O O O O O O O Hf O O Hf Hf O Hf O Hf Hf O O O Hf O Hf Hf O Hf O Hf O O O O Hf O Hf Hf O Hf O Hf O Hf O O O O O O O O O O O O O O O Hf Hf Hf O O Dy Pr O O O O Dy O O Pr Pr O Dy O Pr O Dy O O O", "tags": "00010000110000011110000101110100111110010010011010111110110100111001111021121221221111122221212221111121122211212212122211121112221211222121211211111111111111111111", "positions_angstrom": [[8.595, 2.858, 5.08], [7.49, 2.323, 7.39], [4.572, 2.184, 7.674], [3.392, 5.414, 9.891], [8.938, 7.068, 8.331], [7.246, 3.088, 5.981], [4.482, 1.883, 6.085], [7.182, 4.684, 6.263], [7.662, 2.227, 11.789], [3.403, 0.613, 9.561], [0.291, 10.341, 7.744], [3.583, 8.041, 5.628], [9.866, 8.601, 6.038], [5.073, 6.066, 6.192], [10.054, 2.414, 5.682], [10.292, 4.162, 11.389], [2.18, 4.687, 12.062], [4.281, 1.935, 9.294], [4.723, 4.299, 12.1], [5.875, 2.416, 5.401], [7.478, 7.368, 6.23], [3.532, 6.531, 6.232], [8.811, 2.454, 8.312], [4.075, 8.056, 13.228], [6.568, 6.095, 6.766], [8.972, 3.813, 9.142], [4.732, 8.896, 9.949], [5.103, 3.392, 13.463], [2.935, 6.519, 7.752], [3.373, 2.992, 10.16], [10.207, 0.818, 5.344], [3.209, 9.513, 6.215], [3.077, 7.042, 12.488], [0.784, 8.809, 11.083], [2.128, 8.847, 10.184], [2.066, 1.105, 14.152], [8.975, 1.134, 9.236], [2.65, 5.409, 5.418], [6.499, 6.269, 8.387], [5.69, 1.862, 10.079], [4.184, 0.282, 5.84], [2.167, 3.931, 5.959], [0.781, 5.446, 9.274], [8.343, 9.506, 7.857], [10.048, 2.59, 7.292], [7.732, 6.766, 9.393], [5.291, 1.88, 12.803], [9.527, 10.202, 8.754], [8.611, 5.837, 10.421], [0.786, 3.398, 5.256], [3.461, 4.324, 11.09], [1.969, 10.053, 13.671], [10.06, 9.337, 10.088], [3.485, 9.566, 13.197], [1.671, 6.234, 12.573], [2.064, 4.099, 7.594], [3.345, 9.52, 9.386], [1.58, 9.082, 14.901], [1.741, 9.798, 5.62], [9.938, 4.827, 9.992], [8.673, 8.107, 7.062], [3.147, 9.31, 7.818], [0.659, 7.25, 11.696], [5.518, 8.104, 12.397], [5.956, 8.854, 10.994], [3.262, 2.797, 5.554], [2.335, 5.307, 8.664], [7.133, 7.953, 10.324], [6.458, 10.312, 11.471], [6.306, 1.449, 11.551], [0.968, 9.8, 12.372], [0.245, 10.005, 6.154], [3.859, 2.756, 23.854], [7.763, 2.778, 19.971], [6.627, 9.767, 16.279], [1.418, 2.755, 23.914], [9.008, 1.117, 19.743], [2.567, 4.505, 23.488], [9.067, 8.004, 21.9], [1.901, 9.32, 17.218], [10.479, 6.254, 22.39], [9.108, 9.76, 23.85], [5.022, 6.224, 20.234], [8.831, 9.23, 14.929], [1.82, 7.199, 16.824], [4.573, 9.806, 19.998], [4.663, 7.714, 18.12], [9.107, 2.759, 23.852], [6.666, 2.757, 23.907], [2.566, 1.004, 23.488], [6.347, 1.007, 22.089], [5.03, 4.487, 18.189], [7.813, 4.506, 23.481], [3.652, 4.512, 19.708], [1.418, 9.753, 23.913], [10.48, 2.756, 22.384], [9.07, 1.013, 21.896], [1.03, 2.79, 18.217], [3.642, 1.211, 19.702], [6.316, 6.277, 16.513], [2.482, 6.186, 20.032], [2.433, 2.86, 19.788], [2.566, 8.003, 23.49], [6.437, 4.057, 14.077], [1.04, 6.262, 18.523], [5.228, 6.257, 22.38], [6.343, 4.507, 22.09], [7.814, 8.006, 23.482], [7.799, 6.221, 20.042], [6.45, 2.701, 18.428], [3.819, 1.007, 21.902], [0.02, 9.704, 16.941], [6.667, 6.257, 23.905], [3.86, 9.759, 23.859], [8.956, 7.9, 19.639], [3.818, 8.011, 21.903], [3.619, 7.868, 19.854], [7.816, 1.007, 23.479], [1.095, 1.006, 22.098], [10.482, 9.754, 22.383], [10.304, 6.28, 20.258], [8.954, 4.499, 19.778], [4.968, 2.741, 20.22], [5.229, 2.756, 22.381], [1.669, 2.82, 16.285], [7.556, 4.565, 18.237], [10.3, 2.77, 20.251], [1.093, 4.507, 22.102], [1.42, 6.254, 23.92], [3.862, 6.257, 23.856], [9.768, 9.746, 20.16], [6.667, 9.757, 23.908], [8.684, 6.391, 14.781], [1.924, 8.515, 19.069], [9.064, 4.512, 21.897], [3.816, 4.51, 21.9], [9.108, 6.256, 23.861], [7.13, 8.293, 18.725], [1.095, 8.001, 22.101], [5.669, 9.717, 17.933], [5.228, 9.757, 22.384], [6.35, 6.313, 18.576], [7.335, 0.534, 18.667], [6.344, 8.008, 22.091], [8.622, 0.319, 16.46], [8.369, 4.186, 12.58], [9.856, 1.644, 17.979], [9.665, 3.402, 14.368], [4.49, 7.458, 14.655], [1.151, 5.849, 14.048], [10.324, 7.758, 15.478], [3.904, 3.388, 14.592], [10.332, 4.533, 18.212], [6.963, 7.937, 14.794], [8.122, 4.457, 15.951], [3.806, 9.915, 16.705], [3.442, 1.516, 16.054], [4.858, 1.354, 18.035], [3.885, 5.865, 16.247], [9.786, 7.262, 17.916], [1.257, 3.377, 14.156], [2.409, 4.748, 18.002], [2.199, 0.883, 18.206], [7.243, 2.356, 16.649]]}, "structure_after_r2SCAN": {"cell_angstrom": [10.5, 10.5, 29.0], "elements": "O O O O O Si Si O O O O O O O Si O O Si O O O Si Si Si Si O O Si O O O Si O Si O O O O O O O Si O O O Si O Si O O Si Si O O Si O Si O O Si Si O O O Si O Si O O Si O Si O O O O Hf Hf O Hf Hf O O O O O O O O Hf O O Hf Hf O Hf O Hf Hf O O O Hf O Hf Hf O Hf O Hf O O O O Hf O Hf Hf O Hf O Hf O Hf O O O O O O O O O O O O O O O Hf Hf Hf O O Dy Pr O O O O Dy O O Pr Pr O Dy O Pr O Dy O O O", "tags": "00010000110000011110000101110100111110010010011010111110110100111001111021121221221111122221212221111121122211212212122211121112221211222121211211111111111111111111", "positions_angstrom": [[8.595, 2.858, 5.08], [7.49, 2.323, 7.39], [4.572, 2.184, 7.674], [3.458, 5.401, 9.82], [8.938, 7.068, 8.331], [7.246, 3.088, 5.981], [4.482, 1.883, 6.085], [7.182, 4.684, 6.263], [7.589, 2.314, 11.719], [3.331, 0.598, 9.565], [0.291, 10.341, 7.744], [3.583, 8.041, 5.628], [9.866, 8.601, 6.038], [5.073, 6.066, 6.192], [10.054, 2.414, 5.682], [10.273, 4.176, 11.45], [2.156, 4.654, 11.906], [4.235, 1.9, 9.273], [4.731, 4.284, 11.975], [5.875, 2.416, 5.401], [7.478, 7.368, 6.23], [3.532, 6.531, 6.232], [8.811, 2.454, 8.312], [3.917, 8.073, 13.015], [6.568, 6.095, 6.766], [8.998, 3.8, 9.16], [4.732, 8.918, 9.887], [5.042, 3.394, 13.363], [2.935, 6.519, 7.752], [3.308, 2.97, 10.091], [10.207, 0.818, 5.344], [3.209, 9.513, 6.215], [3.006, 7.007, 12.233], [0.713, 8.737, 10.943], [2.088, 8.766, 10.096], [1.924, 1.146, 13.775], [8.989, 1.136, 9.236], [2.65, 5.409, 5.418], [6.499, 6.269, 8.387], [5.637, 1.827, 10.047], [4.184, 0.282, 5.84], [2.167, 3.931, 5.959], [0.796, 5.423, 9.309], [8.343, 9.506, 7.857], [10.048, 2.59, 7.292], [7.732, 6.776, 9.383], [5.235, 1.862, 12.761], [9.527, 10.202, 8.754], [8.61, 5.833, 10.4], [0.786, 3.398, 5.256], [3.463, 4.298, 10.995], [1.819, 10.084, 13.375], [9.982, 9.226, 9.986], [3.317, 9.567, 12.887], [1.62, 6.184, 12.402], [2.064, 4.099, 7.594], [3.314, 9.507, 9.378], [1.348, 9.122, 14.575], [1.741, 9.798, 5.62], [9.949, 4.804, 10.026], [8.673, 8.107, 7.062], [3.147, 9.31, 7.818], [0.567, 7.204, 11.59], [5.422, 8.103, 12.287], [5.948, 8.887, 10.935], [3.262, 2.797, 5.554], [2.335, 5.307, 8.664], [7.132, 7.959, 10.312], [6.462, 10.324, 11.438], [6.282, 1.466, 11.518], [0.8, 9.831, 12.124], [0.245, 10.005, 6.154], [3.454, 2.742, 23.363], [7.405, 2.723, 19.539], [6.321, 9.736, 15.837], [1.012, 2.742, 23.424], [8.647, 1.093, 19.244], [2.161, 4.491, 22.998], [8.662, 7.991, 21.41], [1.557, 9.361, 16.796], [10.073, 6.24, 21.9], [8.702, 9.746, 23.36], [4.618, 6.2, 19.773], [8.547, 9.184, 14.481], [1.481, 7.198, 16.424], [4.203, 9.789, 19.52], [4.289, 7.659, 17.644], [8.702, 2.745, 23.362], [6.26, 2.743, 23.417], [2.16, 0.991, 22.997], [5.941, 0.994, 21.599], [4.585, 4.498, 17.694], [7.407, 4.493, 22.991], [3.248, 4.5, 19.237], [1.012, 9.739, 23.422], [10.075, 2.743, 21.894], [8.664, 0.999, 21.406], [0.664, 2.781, 17.747], [3.271, 1.196, 19.237], [6.11, 6.233, 16.132], [2.09, 6.181, 19.536], [2.058, 2.829, 19.316], [2.161, 7.99, 23.0], [6.342, 4.113, 13.948], [0.642, 6.238, 18.037], [4.823, 6.243, 21.89], [5.937, 4.494, 21.6], [7.408, 7.992, 22.992], [7.431, 6.235, 19.594], [6.094, 2.656, 17.991], [3.414, 0.994, 21.412], [-0.339, 9.68, 16.508], [6.261, 6.244, 23.415], [3.454, 9.746, 23.369], [8.577, 7.892, 19.143], [3.412, 7.997, 21.413], [3.231, 7.858, 19.367], [7.41, 0.994, 22.989], [0.689, 0.992, 21.608], [10.076, 9.741, 21.893], [9.918, 6.261, 19.758], [8.562, 4.477, 19.331], [4.583, 2.733, 19.742], [4.823, 2.743, 21.891], [1.364, 2.816, 15.84], [7.095, 4.521, 17.915], [9.932, 2.77, 19.755], [0.687, 4.494, 21.612], [1.014, 6.24, 23.43], [3.457, 6.243, 23.366], [9.394, 9.724, 19.681], [6.262, 9.744, 23.418], [8.468, 6.278, 14.25], [1.539, 8.536, 18.636], [8.658, 4.499, 21.407], [3.41, 4.497, 21.41], [8.702, 6.242, 23.371], [6.756, 8.291, 18.277], [0.689, 7.987, 21.611], [5.303, 9.703, 17.456], [4.823, 9.744, 21.894], [5.97, 6.312, 18.151], [6.966, 0.527, 18.2], [5.939, 7.994, 21.601], [8.28, 0.324, 15.95], [8.186, 4.372, 12.484], [9.502, 1.622, 17.488], [9.419, 3.412, 14.174], [4.235, 7.504, 14.458], [1.132, 5.79, 13.88], [10.039, 7.762, 15.056], [3.8, 3.453, 14.426], [9.87, 4.5, 17.676], [6.703, 7.815, 14.495], [7.975, 4.483, 15.77], [3.492, 9.919, 16.293], [3.158, 1.564, 15.686], [4.504, 1.341, 17.589], [3.497, 5.794, 15.861], [9.371, 7.212, 17.384], [0.941, 3.346, 13.727], [1.95, 4.699, 17.564], [1.838, 0.88, 17.721], [6.938, 2.374, 16.238]]}, "notes_on_the_results": {"known_limit": "Where our DFT code holds a lanthanide's 4f shell in the core, it uses pslibrary's PAW files with an added f projector. That projector was set by agreement with VASP, so a repeat in VASP isn't wholly independent. "}, "run_times": ["melt and quench of 2 cells with the learned potential PET-MAD, 64 runs (164 atoms): 3,172 to 6,674 s each on 4 vCPUs (AMD EPYC, Intel Xeon).", "r²SCAN relaxation in our DFT code, 128 runs (164 atoms): 151 to 1,107 s each on 16 vCPUs (AMD EPYC, Intel Xeon).", "HSE06 single point in our DFT code, 4 runs (164 atoms): 592 to 872 s each on 16 vCPUs (AMD EPYC, Intel Xeon)."]}